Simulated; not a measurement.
{"what": "One Ar atom of 35 eV hits bare Mo(110), along the normal, as an ion from a plasma would", "aimed_at": "point 1 of an evenly scattered sequence", "series": "Other records change one of the energy, the projectile, the angle, the aim and the surface.", "method": "Born–Oppenheimer dynamics on r²SCAN forces from plane-wave PAW DFT in VASP, at a cutoff of 400 eV, with the PAW files Mo_sv_GW and Ar_GW, the Γ point, Gaussian smearing of 0.2 eV and no dipole correction. Our script moved the atoms by velocity Verlet, with a varying time step. The slab was relaxed in r²SCAN, to forces of 0.03 eV/Å, and starts at rest, with no thermal or zero-point motion. The Ar arrives as a neutral atom with 35 eV far from the surface, and stands for an ion that has been neutralised on its way in. The atoms at the slab's back are on weak springs, with friction and a mass of at least 16 daltons, so that they take up the shock as a deep solid would. Atoms over 5.4 Å to the side of the first contact have a weaker friction, which takes up what would have spread sideways, unless the projectile has touched them or they're off their sites. Spin-polarised states are tried as atoms come loose, but only for H and for those with two or more unpaired electrons when free, and not always for fast ones, which can be taken out from 1 Å beyond a bond's length. If a trial's state is lower, and the atom or group that gains the moment is loose, that gets the difference back as motion, having been pulled back by too high a state. Otherwise the difference is lost. Whatever comes clear of the slab is taken out of the cell, and its energy is corrected for the rest of its way by calculating it and the slab apart. The run ends 60 fs after the last atom had 1 eV or was on its way out, or at a limit of time or steps. It goes on for up to 510 fs after the hardest collision while a halogen, or a projectile heavier than He, is driven in and most of the energy is potential, since it may then rebound. If a bond has changed, an atom other than H is over 2 Å from its place, or the slab has gained or lost an atom, it's then relaxed with its back held, which is a sudden quench.", "surface": "The slab was cut from the bulk crystal, with 5 atomic layers. The lowest 2 are held at the bulk's places. For this impact it was repeated sideways, to 2.17 times the area. The cell is Mo₁₃₀, over 182 Å², and 8.8 Å thick. Here only 26 atoms count as its back, and the rest are free.", "known_errors": "This is one trajectory, and no yield or mean. The first collision changes smoothly with the aim and the energy, but what leaves and what damage stays can change wholly with a shift of a few tenths of an Å, as a real surface's vibrations would bring. The surface is undamaged, where one under a plasma is soon disordered. The electrons stay in their ground state, so an ion's neutralisation energy and any heating of the electrons are left out. Along the part of its path that lies no more than 1 Å outside the slab, Lindhard and Scharff's formula puts the projectile's loss to them at 0.8 eV (2% of its energy), which is only a rough guide for so slow an atom. The usual cells' sizes and frictions were tested with the learned potential NEP89 and a ZBL repulsion, on 780 impacts of Ar at 25 to 75 eV on 13 surfaces, against cells of about 800 to 1,500 atoms, which for the amorphous ones were wider but no deeper. The projectile's fate was the same in 97%, and the energy that it kept differed by a mean 0.4% of the impact's. Where either cell lost an atom off its top, both lost as many in about 70%. The counts of broken bonds differed by 28% of their mean. In r²SCAN this method passed our check against measured scattering and trapping of noble gases on Pt and W, which doesn't test damage or sputtering. For Xe of 4 to 14 eV on Pt(111), the 89 of 96 trajectories that left at the measured angles lost a mean 47% of their energy, against 53% measured at 800 K (Rettner, Barker and Bethune, Phys. Rev. Lett. 67, 2183 (1991), read off a later replot). Their mean error was 11% of the loss, and 34% of its larger changes, of which 94% had the right sign. That met the mark that we had set beforehand. Of He atoms of 8, 15 and 25 eV on W(100), in a narrower cell of 64 atoms with the c(2×2) reconstruction, 0 of 32, 4 of 32, 9 of 32 weren't reflected, which a thin slab and a short run overstate, against 1%, 6%, 20% measured (van Gorkum and Kornelsen, Radiat. Eff. 52, 25 (1980)). That met the mark that we had set beforehand.", "depths": "Depths count down from the host's top, which is the highest atom of its own elements in the slab at rest, outside any loose molecule, and are negative above that. Bonds are judged by distance.", "first_atoms_near_the_line_of_flight_in_r²SCAN": [{"atom": "Mo", "depth_Å": 0.0, "off_the_line_by_Å": 0.87, "bonded_to": "10 Mo", "its_shortest_bond_Å": 2.64, "Bader_charge_e": -0.06}, {"atom": "Mo", "depth_Å": 2.12, "off_the_line_by_Å": 0.84, "bonded_to": "14 Mo", "its_shortest_bond_Å": 2.64, "Bader_charge_e": 0.06}, {"atom": "Mo", "depth_Å": 4.37, "off_the_line_by_Å": 0.87, "bonded_to": "14 Mo", "its_shortest_bond_Å": 2.72, "Bader_charge_e": 0.02}, {"atom": "Mo", "depth_Å": 6.62, "off_the_line_by_Å": 0.84, "bonded_to": "14 Mo", "its_shortest_bond_Å": 2.64, "Bader_charge_e": 0.05}], "outcome_in_r²SCAN": "The Ar is reflected, and keeps 10.30 eV (29.4% of its energy). Nothing else leaves within 197 fs. No bond is left broken or new.", "the_trajectory_in_r²SCAN": {"fs": 197, "steps": 81, "the_projectile's_greatest_depth_Å": -0.79, "its_closest_approaches_Å": {"Mo": 1.52}, "what_came_clear": [{"what": "Ar", "through": "the top", "clear_after_fs": 97, "kinetic_energy_far_away_eV": 10.3, "degrees_from_the_normal": 20, "turned_by_degrees": 160, "cost_of_the_rest_of_its_way_when_taken_out_eV": 0.02}], "greatest_kinetic_energy_of_one_of_the_slab's_atoms_eV": {"Mo": {"in_the_trajectory": 13.01, "from_a_head-on_collision_of_two_free_atoms": 29.06}}, "where_the_energy_is_at_the_end_eV": {"the_motion_of_all_that_left": 10.3, "the_motion_of_all_that_stayed": 7.88, "potential_energy": 10.44, "taken_up_by_friction": 6.49, "lost_by_the_total's_error": -0.1}, "some_steps": {"columns": ["fs", "the projectile's depth, Å", "its kinetic energy, eV", "its nearest atom, Å", "the slab's kinetic energy, eV", "the potential energy, eV"], "rows": [[1.0, -4.12, 35.03, "Mo 4.21", 0.0, -0.03], [6.0, -3.47, 35.0, "Mo 3.58", 0.0, -0.01], [11.0, -2.82, 34.8, "Mo 2.95", 0.0, 0.18], [16.0, -2.17, 33.77, "Mo 2.34", 0.0, 1.19], [21.3, -1.53, 26.72, "Mo 1.77", 0.17, 8.02], [26.4, -1.06, 11.44, "Mo 1.52", 4.45, 19.23], [29.3, -0.92, 10.96, "Mo 1.65", 9.76, 14.16], [38.1, -0.79, 8.7, "Mo 1.84", 13.44, 12.85], [59.6, -1.68, 9.57, "Mo 2.58", 15.62, 9.78], [69.0, -2.29, 10.13, "Mo 3.27", 13.06, 11.8], [78.2, -2.9, 10.3, "Mo 3.76", 10.2, 14.48], [96.6, -4.12, 10.33, "Mo 4.63", 10.39, 14.08], [137.7, null, null, null, 5.03, 16.78], [179.3, null, null, null, 6.74, 12.35]]}}, "the_hardest_collision": {"about": "The step with the greatest force on the projectile, before anything had left. Its potential energy counts from the slab at rest and the projectile far away, and is a single point in each method on r²SCAN's structures. ", "fs": 26.4, "depth_Å": -1.06, "nearest_atom": "Mo", "distance_Å": 1.52, "r²SCAN_force_eV_per_Å": 62.8, "the_projectile's_kinetic_energy_eV": 11.44, "potential_energy_eV": {"r²SCAN": 19.23, "r²SCAN+rVV10": 19.02, "PBEsol": 18.16, "RPBE": 19.89}, "the_methods'_spread": "1.73 eV, which is 5% of the impact's energy"}, "starting_structure": {"about": "36 atoms at and beneath the first contact, relaxed in r²SCAN. All places are in Cartesian Å, with x and y from the aim, and z from the host's top. The line of flight crosses x = y = 0 at z = 2.00.", "cell": [[8.532, -10.725, 0.0], [13.745, 4.022, 0.0], [0.0, 0.0, 22.8]], "atoms": ["Mo -0.59 -0.64 0.00", "Mo -0.11 2.04 0.00", "Mo 2.26 0.70 0.00", "Mo 1.78 -1.98 0.00", "Mo -2.95 0.70 0.00", "Mo -1.06 -3.32 0.00", "Mo -3.43 -1.98 0.00", "Mo -2.48 3.38 0.00", "Mo 2.73 3.38 0.00", "Mo 4.63 -0.64 0.00", "Mo 0.36 4.72 0.00", "Mo 1.31 -4.66 0.00", "Mo 4.15 -3.32 0.00", "Mo 5.10 2.04 0.00", "Mo -5.33 2.04 0.00", "Mo -5.80 -0.64 0.00", "Mo 0.84 0.03 -2.12", "Mo -1.53 1.37 -2.12", "Mo -2.01 -1.31 -2.12", "Mo 0.36 -2.65 -2.12", "Mo 1.31 2.71 -2.12", "Mo 3.21 -1.31 -2.12", "Mo 3.68 1.37 -2.12", "Mo -1.06 4.05 -2.12", "Mo -4.38 0.03 -2.12", "Mo -2.48 -3.99 -2.12", "Mo -3.90 2.71 -2.12", "Mo 2.73 -3.99 -2.12", "Mo -0.11 -5.33 -2.12", "Mo -0.59 -0.64 -4.37", "Mo -0.11 2.04 -4.37", "Mo 2.26 0.70 -4.37", "Mo 1.78 -1.98 -4.37", "Mo -2.96 0.70 -4.37", "Mo -1.06 -3.32 -4.37", "Mo -3.43 -1.98 -4.37"]}, "run_times": ["r²SCAN relaxation in VASP, 2 runs (130 atoms): 4,029 to 4,378 s each on 32 vCPUs (AMD EPYC).", "single points of a free atom or molecule in VASP, in several spin states (r²SCAN) (1 atoms): 32 s on 16 vCPUs (AMD EPYC).", "a leg of a r²SCAN trajectory in VASP, 2 runs (131 atoms): 11,992 to 12,233 s each on 32 vCPUs (AMD EPYC).", "single points in VASP (r²SCAN, r²SCAN+rVV10, PBEsol, RPBE), 2 runs (130 to 131 atoms): 1,279 to 2,795 s each on 32 vCPUs (AMD EPYC).", "single points of a free atom or molecule in VASP, in several spin states (r²SCAN, r²SCAN+rVV10, PBEsol, RPBE) (1 atoms): 54 s on 16 vCPUs (AMD EPYC).", "r²SCAN relaxation in VASP, after an impact (130 atoms): 5,055 s on 32 vCPUs (AMD EPYC).", "r²SCAN single point in VASP, with Bader's charges by critic2 (130 atoms): 1,314 s on 32 vCPUs (AMD EPYC)."]}